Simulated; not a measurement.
{"material": "amorphous Hf₀.₉Si₀.₁O₁.₄₅N₀.₃₆ on 4H-SiC", "family": "amorphous insulators on GaN and silicon carbide", "design": {"channel": "4H-SiC", "host": "Hf", "guest": "Si", "share": 0.1, "nitrogen": 0.2}, "what": "one cell of amorphous Hf₀.₉Si₀.₁O₁.₄₅N₀.₃₆", "formula": "Hf34N14O55Si4", "method": "Quenched from the melt with the learned potential PET-MAD, which also gave the vibrations, and relaxed with its cell in r²SCAN (our DFT code). The gap with vibrations is from one snapshot, so its difference from the gap at rest is noisy. A gap is at Γ. It passes over one filled level for every 20 anions, and up to as many empty ones that are spread over fewer than ten atoms. The optical permittivity is from r²SCAN in VASP.", "check_against_measurements": {"summary": "Barriers for holes were compared with 18 photoemission values from three groups, mostly of simple oxides on GaN. A change of insulator within one group's values was 0.63 eV off, against 1.03 eV for predicting no change, but among the metal oxides alone it was hardly better than predicting no change. Barriers for electrons failed the same check (1.6 eV off, no better than no change), and oxynitrides, the interface's own dipole and the other properties are unchecked.", "properties": {"barrier for holes": {"bar": "missed, with an error in a change of 0.63 eV, where 0.5 was allowed and predicting no change gives 1.03", "least_change_taken_as_resolved": "0.65 eV"}}, "failed": {"barrier for electrons": "an error in a change of 1.63 eV, against a bar of 0.50 and 1.60 for predicting no change"}}, "known_limit": "Against 12 measured cases on GaN and SiC, ten of this method's conduction edges were within about 0.8 eV, as often high as low. MgO's was about 3 eV too low, and that of an oxide of Al and Ti 1.5 eV too high. So a change in the barrier for electrons between insulators was no better than predicting none.", "caveats": ["By our own rule, a cell is partly crystallised if its cations' strongest Bragg peak is over half a perfect crystal's. Glassy ones have 0.15 to 0.4 of it, and some lie between.", "The hybrid's gaps of these glasses can miss those of real films by about 2 eV either way. Silica's is 9.9 eV against a measured 8.9 (Afanas'ev and Stesmans, 2000), and MgO's barriers on GaN are 2.3 eV for holes and 0.1 for electrons, against a measured 1.2 and 2.8 (Supardan and colleagues, 2019)."], "quench_ps": 13.8, "partly_crystallised": false, "density_g_cm3": 8.609, "optical_permittivity_zz": 4.37, "gap_ev": {"r2scan": 3.867, "hse06": 4.767, "dielectric_dependent_pbe0": 5.34, "dielectric_dependent_pbe0_with_vibrations": 5.104}, "cations": {"Hf": {"anions_around": 6.147, "median_bond_angstrom": 2.117}, "Si": {"anions_around": 4.0, "median_bond_angstrom": 1.646}}, "largest_force_left_ev_angstrom": 0.046, "structure_from_learned_potential": {"lattice_angstrom": [[11.191, 0.0, 0.0], [0.0, 11.191, 0.0], [0.0, 0.0, 11.191]], "sites_fractional": [["O", 0.96, 0.2108, 0.2809], ["Si", 0.1892, 0.115, 0.5074], ["O", 0.2313, 0.1766, 0.8227], ["O", 0.0238, 0.1231, 0.0898], ["Hf", 0.4034, 0.3493, 0.5616], ["Hf", 0.1065, 0.3512, 0.5896], ["Hf", 0.5184, 0.3809, 0.0938], ["Hf", 0.8359, 0.4309, 0.7718], ["Hf", 0.894, 0.979, 0.9163], ["Hf", 0.2761, 0.3489, 0.8341], ["N", 0.8123, 0.2019, 0.4879], ["O", 0.2086, 0.7184, 0.562], ["O", 0.8227, 0.8229, 0.905], ["O", 0.5622, 0.6533, 0.9688], ["O", 0.1736, 0.4586, 0.1163], ["O", 0.238, 0.1972, 0.0841], ["O", 0.1219, 0.6999, 0.0666], ["Hf", 0.5776, 0.6507, 0.1559], ["O", 0.0625, 0.9215, 0.9373], ["O", 0.0077, 0.9255, 0.6503], ["O", 0.1802, 0.0739, 0.3665], ["O", 0.3478, 0.4754, 0.4319], ["O", 0.2172, 0.5199, 0.8898], ["Hf", 0.7204, 0.9583, 0.1605], ["O", 0.6404, 0.7754, 0.7577], ["N", 0.4244, 0.3091, 0.2273], ["O", 0.7602, 0.0596, 0.0127], ["O", 0.4164, 0.5455, 0.1192], ["O", 0.0819, 0.8294, 0.3153], ["N", 0.7053, 0.3043, 0.7228], ["O", 0.4609, 0.5578, 0.772], ["O", 0.0597, 0.5334, 0.5911], ["Hf", 0.2199, 0.7872, 0.206], ["Hf", 0.9238, 0.5454, 0.4715], ["Hf", 0.3693, 0.0764, 0.7503], ["O", 0.5904, 0.8517, 0.0916], ["O", 0.2582, 0.2449, 0.5167], ["N", 0.8004, 0.0451, 0.7667], ["O", 0.1817, 0.9581, 0.1443], ["Hf", 0.7016, 0.3497, 0.5342], ["O", 0.9493, 0.9648, 0.4259], ["Hf", 0.3562, 0.6587, 0.4287], ["O", 0.3071, 0.718, 0.8102], ["O", 0.9508, 0.43, 0.1123], ["N", 0.5094, 0.6793, 0.3279], ["O", 0.5538, 0.462, 0.59], ["O", 0.0586, 0.1595, 0.5596], ["Hf", 0.3936, 0.9321, 0.4907], ["Hf", 0.5531, 0.3913, 0.7996], ["N", 0.9972, 0.3395, 0.7314], ["Si", 0.894, 0.2856, 0.3879], ["Hf", 0.8957, 0.8025, 0.3255], ["Hf", 0.1662, 0.0761, 0.9696], ["N", 0.8951, 0.9192, 0.1825], ["O", 0.0069, 0.3749, 0.4398], ["Hf", 0.7148, 0.1874, 0.8782], ["Hf", 0.7438, 0.6694, 0.9201], ["O", 0.411, 0.4156, 0.9364], ["Hf", 0.0333, 0.023, 0.2447], ["O", 0.5026, 0.0132, 0.627], ["O", 0.2442, 0.6249, 0.2873], ["Hf", 0.8943, 0.055, 0.5903], ["Hf", 0.1904, 0.8022, 0.9203], ["O", 0.4299, 0.0524, 0.1248], ["N", 0.2596, 0.0113, 0.5934], ["O", 0.3109, 0.8337, 0.3658], ["Hf", 0.2968, 0.4465, 0.2493], ["Hf", 0.0647, 0.5438, 0.9904], ["O", 0.6791, 0.6937, 0.5071], ["O", 0.3422, 0.779, 0.0456], ["Hf", 0.8147, 0.5003, 0.2014], ["O", 0.9079, 0.6223, 0.3004], ["N", 0.6399, 0.48, 0.173], ["O", 0.5647, 0.8987, 0.4271], ["Hf", 0.08, 0.2947, 0.1439], ["Hf", 0.6196, 0.0839, 0.4396], ["Si", 0.9965, 0.2625, 0.8586], ["Hf", 0.0851, 0.8466, 0.5192], ["Hf", 0.5773, 0.643, 0.6525], ["Hf", 0.4519, 0.9369, 0.003], ["O", 0.7155, 0.8002, 0.2966], ["O", 0.0159, 0.1205, 0.858], ["N", 0.4271, 0.2671, 0.7323], ["O", 0.5543, 0.2504, 0.492], ["Hf", 0.65, 0.9484, 0.7186], ["O", 0.8141, 0.4899, 0.5997], ["N", 0.2561, 0.431, 0.6702], ["Hf", 0.1884, 0.6084, 0.7084], ["N", 0.3022, 0.9658, 0.8914], ["N", 0.607, 0.3018, 0.9541], ["O", 0.8905, 0.5497, 0.9064], ["O", 0.6788, 0.0786, 0.2788], ["Hf", 0.3351, 0.1566, 0.24], ["O", 0.7639, 0.6562, 0.0988], ["O", 0.0789, 0.6817, 0.8309], ["O", 0.6871, 0.544, 0.7907], ["O", 0.194, 0.3014, 0.2829], ["Si", 0.6128, 0.7638, 0.3981], ["O", 0.9521, 0.7297, 0.4953], ["O", 0.8617, 0.2893, 0.9113], ["Hf", 0.3924, 0.6053, 0.9329], ["O", 0.4471, 0.7412, 0.5688], ["O", 0.7284, 0.9829, 0.5541], ["O", 0.43, 0.0757, 0.3887], ["O", 0.5435, 0.0236, 0.8568], ["O", 0.093, 0.3294, 0.9468], ["N", 0.8021, 0.41, 0.3686]]}, "structure_after_r2scan": {"lattice_angstrom": [[11.425, -0.161, 0.203], [-0.161, 11.156, 0.259], [0.203, 0.259, 10.993]], "sites_fractional": [["O", 0.9625, 0.2216, 0.2827], ["Si", 0.183, 0.1162, 0.5088], ["O", 0.2155, 0.18, 0.812], ["O", 0.0345, 0.1294, 0.0995], ["Hf", 0.4091, 0.347, 0.5613], ["Hf", 0.1137, 0.3542, 0.5916], ["Hf", 0.5285, 0.373, 0.0985], ["Hf", 0.8325, 0.4285, 0.7751], ["Hf", 0.9132, 0.9606, 0.8533], ["Hf", 0.2807, 0.3447, 0.8448], ["N", 0.8214, 0.2197, 0.4928], ["O", 0.2098, 0.7478, 0.571], ["O", 0.8292, 0.8088, 0.8745], ["O", 0.5629, 0.6575, 0.9652], ["O", 0.1815, 0.461, 0.1112], ["O", 0.2451, 0.2055, 0.0672], ["O", 0.1217, 0.6985, 0.0675], ["Hf", 0.5821, 0.6506, 0.1523], ["O", 0.0704, 0.9178, 0.9261], ["O", 0.9842, 0.9324, 0.6777], ["O", 0.178, 0.0744, 0.3677], ["O", 0.3506, 0.4681, 0.4268], ["O", 0.227, 0.5184, 0.8881], ["Hf", 0.7329, 0.954, 0.1514], ["O", 0.6292, 0.78, 0.7489], ["N", 0.4245, 0.3017, 0.2339], ["O", 0.7896, 0.0362, 0.9927], ["O", 0.4261, 0.5401, 0.1261], ["O", 0.0796, 0.8321, 0.3373], ["N", 0.704, 0.3022, 0.7246], ["O", 0.4602, 0.5489, 0.7763], ["O", 0.0835, 0.5394, 0.5805], ["Hf", 0.206, 0.785, 0.2157], ["Hf", 0.9388, 0.5492, 0.4735], ["Hf", 0.3458, 0.0791, 0.7393], ["O", 0.5915, 0.8544, 0.0943], ["O", 0.2635, 0.239, 0.5245], ["N", 0.7886, 0.0514, 0.7467], ["O", 0.1762, 0.9579, 0.1438], ["Hf", 0.7034, 0.3518, 0.534], ["O", 0.9478, 0.9668, 0.4401], ["Hf", 0.3608, 0.6511, 0.4181], ["O", 0.3185, 0.7211, 0.8135], ["O", 0.9602, 0.4429, 0.1197], ["N", 0.5148, 0.6744, 0.3275], ["O", 0.5559, 0.4593, 0.5888], ["O", 0.0558, 0.1632, 0.5581], ["Hf", 0.373, 0.9119, 0.5011], ["Hf", 0.5544, 0.3793, 0.8045], ["N", 0.9936, 0.3469, 0.7292], ["Si", 0.9042, 0.3014, 0.3875], ["Hf", 0.8835, 0.8084, 0.35], ["Hf", 0.1596, 0.0767, 0.9718], ["N", 0.8998, 0.9197, 0.2012], ["O", 0.0185, 0.3838, 0.4371], ["Hf", 0.7153, 0.1692, 0.8832], ["Hf", 0.7457, 0.6629, 0.9153], ["O", 0.4158, 0.4084, 0.9488], ["Hf", 0.0338, 0.0227, 0.2521], ["O", 0.477, 0.9959, 0.6349], ["O", 0.2415, 0.6178, 0.2871], ["Hf", 0.8767, 0.0686, 0.5774], ["Hf", 0.2029, 0.8051, 0.9217], ["O", 0.4245, 0.0506, 0.126], ["N", 0.2383, 0.0022, 0.5951], ["O", 0.3176, 0.8262, 0.3533], ["Hf", 0.2995, 0.442, 0.2456], ["Hf", 0.0697, 0.5465, 0.9852], ["O", 0.676, 0.7025, 0.5067], ["O", 0.3401, 0.781, 0.0515], ["Hf", 0.8217, 0.5153, 0.1996], ["O", 0.9082, 0.6384, 0.3056], ["N", 0.6508, 0.4803, 0.1665], ["O", 0.5453, 0.8932, 0.4294], ["Hf", 0.0824, 0.3003, 0.1438], ["Hf", 0.5938, 0.0801, 0.4193], ["Si", 0.9908, 0.2668, 0.8615], ["Hf", 0.0709, 0.8541, 0.5429], ["Hf", 0.5754, 0.6403, 0.6552], ["Hf", 0.4551, 0.9377, 0.0079], ["O", 0.7127, 0.8115, 0.2992], ["O", 0.0094, 0.125, 0.8669], ["N", 0.4251, 0.2634, 0.7384], ["O", 0.5582, 0.247, 0.4898], ["Hf", 0.6355, 0.9537, 0.7122], ["O", 0.8214, 0.4911, 0.5987], ["N", 0.2623, 0.4282, 0.6731], ["Hf", 0.2066, 0.6103, 0.7067], ["N", 0.3071, 0.9737, 0.8927], ["N", 0.6061, 0.2846, 0.9587], ["O", 0.8875, 0.548, 0.9071], ["O", 0.6728, 0.0755, 0.2608], ["Hf", 0.3265, 0.152, 0.2356], ["O", 0.7633, 0.6732, 0.0979], ["O", 0.0925, 0.6779, 0.8281], ["O", 0.6852, 0.5414, 0.7888], ["O", 0.197, 0.2933, 0.2784], ["Si", 0.6064, 0.7678, 0.3971], ["O", 0.9472, 0.7292, 0.5192], ["O", 0.8568, 0.2863, 0.9142], ["Hf", 0.3966, 0.5999, 0.9376], ["O", 0.4352, 0.7192, 0.569], ["O", 0.7088, 0.9991, 0.5374], ["O", 0.415, 0.0657, 0.3913], ["O", 0.5647, 0.0238, 0.8685], ["O", 0.0858, 0.3357, 0.9455], ["N", 0.8148, 0.4223, 0.3671]]}, "run_times": ["r²SCAN and HSE06 on the channel's crystal in our DFT code (8 atoms): 8 s on 16 vCPUs (Intel Xeon).", "melt, quench and vibrations of the glass with PET-MAD, 6 runs (107 atoms): 871 to 2,624 s each on 4 vCPUs (AMD EPYC, Intel Xeon).", "r²SCAN relaxation of the glass in our DFT code, 6 runs (107 atoms): 244 to 1,054 s each on 16 vCPUs (AMD EPYC, Intel Xeon).", "levels of the glass in our DFT code, once with HSE06 and twice with dielectric-dependent PBE0, 6 runs (107 atoms): 476 to 722 s each on 16 vCPUs (AMD EPYC, Intel Xeon).", "melt and quench of the insulator on the channel with PET-MAD, 10 runs (272 atoms): 1,197 to 1,606 s each on 16 vCPUs (AMD EPYC).", "r²SCAN relaxation of the stack in our DFT code, 10 runs (368 atoms): 251 to 639 s each on 16 vCPUs (Intel Xeon)."]}